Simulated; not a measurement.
{"formula": "Cu7Ag3", "space_group": "P4/mmm", "property": "orbital make-up of the electronic states", "method": {"name": "r²SCAN, with Löwdin's projections of the states", "program": "our DFT code", "known_error": "In our tests on 61 crystals, our DFT code and VASP agreed within 0.05 eV on a centre and 1 point on a share nine times in ten, but another choice of orbitals often changes a share by 10 to 60% of itself, and typically moves a centre by 0.1 eV, or by 0.3 for an early metal's d and 0.7 for a metal's p."}, "notes": ["Our DFT code projects the states on free atoms' orbitals, made orthogonal by Löwdin's method, and our own script averages over energy, so counts and shares are approximate.", "A shell's centre is the mean energy of the middle 80% of its filled states, over all its element's atoms, and its marks are the means around their 10% and 90% points. Its count includes its share of the bonds, so a formally empty shell has one too.", "Energies are from the Fermi level, and states are counted down to −12 eV. A shell may have gaps between its marks, so its centre is a mean and needn't be a level. Weight in a distant band can pull a mark far out, and the centre too.", "Densities of states are of both spins, and are converged to about 5%, except beside narrow peaks and in dips. Those at the Fermi level are averaged over about 0.1 eV, so beside a steep edge they take in its tail."], "caution": "Some of these results are doubtful; see the notes after them.", "values": {"filled_shells": {"Cu 3d": {"electrons_per_atom": 9.8, "centre_eV": -2.94, "lower_mark_eV": -4.5, "upper_mark_eV": -1.8}, "Ag 4d": {"electrons_per_atom": 9.9, "centre_eV": -4.88, "lower_mark_eV": -6.2, "upper_mark_eV": -3.3}}, "states_at_the_fermi_level_per_eV_per_atom": 0.3, "mean_states_per_eV_per_atom_in_ranges_from_the_fermi_level": {"−1.5 to 0 eV": 0.31, "−0.3 to 0 eV": 0.29, "0 to 0.3 eV": 0.29, "0 to 1.5 eV": 0.27}, "shares_at_the_fermi_level_percent": {"Cu 3d": 23, "Ag 4d": 4, "the rest": 73}, "states_at_the_fermi_level_per_eV_per_atom_of_its_element": {"Cu 3d": 0.096, "Ag 4d": 0.043}}, "structure": {"cell": {"a": 2.847, "c": 16.306}, "sites": [["Cu", "1a", 0, 0, 0], ["Cu", "2g", 0, 0, 0.1738], ["Cu", "2h", 0.5, 0.5, 0.0868], ["Cu", "2h", 0.5, 0.5, 0.2605], ["Ag", "1d", 0.5, 0.5, 0.5], ["Ag", "2g", 0, 0, 0.3704]], "relaxed_in": "r²SCAN", "starting_structure": "a calculated one from the Open Quantum Materials Database"}, "ground_state": {"method": "r²SCAN", "program": "our DFT code", "energy_above_hull_meV_per_atom": 50, "magnetic_order": "none"}, "notes_on_the_results": {"notes": ["Within 1.5 eV of the Fermi level the density of states, per eV and atom and averaged over about 0.1 eV, is highest (0.65) at the lower end of that range. Within 1.5 eV of the Fermi level it is lowest (0.24) at the upper end of that range.", "The rest of the states lies in shells that aren't named, such as most elements' outer s, or in no orbital, as between the atoms. At the Fermi level it is so large that the named shells are a poor description. Most metals' empty p shells aren't projected on, so their neighbours' counts and shares take in part of that weight.", "The remaining notes are on the crystal's structure and ground state.", "The crystal's relaxation began in space group Pmmm with 10 atoms in the primitive cell, and ended within 0.03 Å of the higher symmetry of space group P4/mmm."]}, "run_times": {"this_property": ["Our DFT code, r²SCAN single point with density of states (10 atoms, 432 k-points, 2,116-point k-mesh for the density of states): 22 s on 16 vCPUs (Intel Xeon)."]}}